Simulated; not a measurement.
{"formula": "BaSb2F12", "space_group": "P-1", "property": "effective masses", "method": {"name": "r²SCAN+rVV10 without spin–orbit coupling or phonons, as the bare bands' conductivity masses, averaged over each edge's carriers at 300 K", "program": "The DFT code and BoltzTraP2 26.3.1"}, "notes": ["A carrier's mass is the harmonic mean over directions.", "The distance to the next band is the least at one k-point, among the states within 0.1 eV of the edge.", "Values are capped at 50 mₑ. A heavier mass is only rough, and the interpolation's noise can make it far too light.", "The remaining notes are on the crystal's structure and ground state.", "The gap of a halide in r²SCAN+rVV10 is typically 25 to 35% too narrow, by our tests."], "caution": "Some of these results are doubtful; see the notes after them.", "values": {"electron_mass_mₑ": 0.81, "electron_masses_by_direction_mₑ": {"at 34° from the normal to the ab plane": 0.78, "at 34° from a": 0.81, "at 45° from c": 0.84}, "electron_mass_within_layers_mₑ": 0.82, "electron_density_of_states_mass_mₑ": 0.79, "effective_density_of_conduction_states_at_300_K_per_cm3": 1.8e+19, "conduction_bottom_at": "Γ", "distance_to_the_next_conduction_band_eV": 0.89, "hole_mass_mₑ": 24, "hole_masses_by_direction_mₑ": {"at 18° from a": 12, "at 22° from the normal to the ac plane": 31, "normal to the ab plane": "over 50"}, "hole_mass_within_layers_mₑ": 18, "hole_density_of_states_mass_mₑ": 23, "effective_density_of_valence_states_at_300_K_per_cm3": 2.8e+21, "valence_top_at": "Γ", "distance_to_the_next_valence_band_eV": 0.0}, "structure": {"cell": {"a": 4.916, "b": 4.924, "c": 8.863, "alpha": 101.95, "beta": 91.98, "gamma": 96.94}, "sites": [["Ba", "1a", 0, 0, 0], ["Sb", "2i", 0.4023, 0.3105, 0.7181], ["F", "2i", 0.1254, 0.4638, 0.8501], ["F", "2i", 0.1724, 0.9657, 0.7027], ["F", "2i", 0.2405, 0.4017, 0.547], ["F", "2i", 0.3116, 0.8524, 0.3812], ["F", "2i", 0.3781, 0.336, 0.2176], ["F", "2i", 0.4593, 0.7797, 0.092]], "relaxed_in": "r²SCAN+rVV10", "starting_structure": "a calculated one from the Materials Project"}, "ground_state": {"method": "r²SCAN+rVV10", "program": "dft", "energy_above_hull_meV_per_atom": 0, "magnetic_order": "none"}, "notes_on_the_results": {"notes": ["Holes, whose edge lies at Γ: 12.5 mₑ at 18° from a, 31.2 at 22° from the normal to the ac plane and 92 normal to the ab plane, with a harmonic mean of 24.3. Within the layers the mass runs from 12.5 mₑ at 18° from a to 31.2 at 22° from the normal to the ac plane, with a harmonic mean of 17.8. Their density-of-states mass, with all bands and valleys, is 23.2 mₑ. At the edge's own wavevector, the next band lies 0.08 eV lower. Among the states within 0.1 eV of the edge, that vertical distance falls to zero.", "A check of the slopes at some points suggests that the interpolation makes the holes about 9% too heavy.", "The remaining notes are on the crystal's structure and ground state.", "The crystal's relaxation began in space group P1 with 15 atoms in the primitive cell, and ended within 0.03 Å of the higher symmetry of space group P-1."], "on_the_method": {"known_error": "We have no test on bands as narrow as its holes', whose masses depend strongly on the functional, and whose real carriers often hop as small polarons, while in our tests the electrons' masses of 12 semiconductors were 8% off HSE06's."}}, "run_times": {"this_property": ["r²SCAN+rVV10 single point with band energies, 5 runs (15 atoms, 48 k-points): from 14 s (bands at 136 k-points) to 30 s (bands at 301 k-points) on 16 vCPUs (Intel Xeon), summing to 1.9 min.", "BoltzTraP2, band interpolation and Boltzmann transport (15 atoms, 9 bands, 617 irreducible k-points): 11 s on 4 vCPUs (AMD EPYC).", "Together these used 30 vCPU-minutes."]}}